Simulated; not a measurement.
{"formula": "BaAl2TiO6", "space_group": "C2/c", "property": "effective masses", "method": {"name": "r²SCAN without spin–orbit coupling or phonons, as the bare bands' conductivity masses, averaged over each edge's carriers at 300 K", "program": "The DFT code and BoltzTraP2 26.3.1"}, "notes": ["A carrier's mass is the harmonic mean over directions.", "The distance to the next band is the least at one k-point, among the states within 0.1 eV of the edge.", "A density-of-states mass gives the effective density of states at 300 K, and can lie under the conductivity mass where a band isn't parabolic.", "Values are capped at 50 mₑ. A heavier mass is only rough, and the interpolation's noise can make it far too light.", "Coordinates of k are in the reciprocal axes of the conventional cell.", "The remaining notes are on the crystal's structure and ground state.", "In a wide-gap oxide of Ti, V, Nb, Ta, Mo or W, the gap in r²SCAN is typically 0 to 15% below the measured edge of absorption, by our tests."], "caution": "Some of these results are doubtful; see the notes after them.", "structure": {"cell": {"a": 8.602, "b": 11.494, "c": 6.236, "beta": 114.41}, "sites": [["Ba", "4e", 0, 0.1068, 0.25], ["Al", "8f", 0.122, 0.4285, 0.1552], ["Ti", "4e", 0, 0.7935, 0.25], ["O", "8f", 0.0772, 0.2829, 0.0277], ["O", "8f", 0.1206, 0.4598, 0.447], ["O", "8f", 0.1457, 0.0987, 0.7201]], "relaxed_in": "r²SCAN", "starting_structure": "a calculated one from the Alexandria database"}, "values": {"electron_mass_mₑ": 36, "electron_masses_by_direction_mₑ": {"at 6° from c": 25, "along b": 35, "at 6° from the normal to the bc plane": "over 50"}, "electron_density_of_states_mass_mₑ": 20, "effective_density_of_conduction_states_at_300_K_per_cm3": 2.3e+21, "conduction_bottom_at": "near k = (0.19, 0, 0.38)", "distance_to_the_next_conduction_band_eV": 0.0, "hole_mass_mₑ": 7.6, "hole_masses_by_direction_mₑ": {"at 9° from [101]": 3.5, "along b": 17, "at 11° from [10−1]": 20}, "hole_density_of_states_mass_mₑ": 9.5, "effective_density_of_valence_states_at_300_K_per_cm3": 7.3e+20, "valence_top_at": "Γ", "distance_to_the_next_valence_band_eV": 0.0}, "ground_state": {"method": "r²SCAN", "program": "dft", "energy_above_hull_meV_per_atom": 114, "magnetic_order": "none"}, "notes_on_the_results": {"notes": ["Electrons, whose edge lies at a point near k = (0.19, 0, 0.38): 24.7 mₑ at 6° from c, 34.7 along b and 68 at 6° from the normal to the bc plane, with a harmonic mean of 35.8. Their density-of-states mass, with all bands and valleys, is 20.4 mₑ. At the edge's own wavevector, the next band lies 0.06 eV higher. Among the states within 0.1 eV of the edge, that vertical distance falls to zero.", "HSE06 puts the conduction bottom at Γ, so the electrons' masses may differ from these.", "A check of the slopes at some points suggests that the interpolation makes the electrons about 11% too heavy."], "on_the_method": {"known_error": "We have no test on bands as narrow as its electrons' and holes', whose masses depend strongly on the functional, and whose real carriers often hop as small polarons."}}, "run_times": {"this_property": ["r²SCAN single point with band energies, 5 runs (20 atoms, 36 k-points): from 8 s (bands at 55 k-points) to 19 s (bands at 320 k-points) on 16 vCPUs (AMD EPYC), summing to 71 s.", "r²SCAN single point with band energies (20 atoms, 36 k-points, bands at 2 k-points): 9 s on 4 vCPUs (AMD EPYC).", "BoltzTraP2, band interpolation and Boltzmann transport (20 atoms, 12 bands, 386 irreducible k-points): 9 s on 4 vCPUs (Intel Xeon).", "Together these used 20 vCPU-minutes."]}}